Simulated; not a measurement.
{"formula": "Ba3SiO", "space_group": "Imma", "property": "surface energy and band edges", "of": {"face": "(0 1 1)", "terminations": ["half a plane of Ba, with Si at 0.19 Å beneath it as cut", "half a plane of Ba, with O at 1.29 Å beneath it as cut"]}, "method": {"name": "r²SCAN+rVV10 on a slab, with HSE06 for the band edges that are marked so", "program": "dft", "known_error": "In our tests on ten faces, ionisation energies were on average 0.4 eV off in HSE06 and 0.8 in r²SCAN, and up to 1.1 and 1.7 too low (MgO), and seven faces' affinities 0.3 and 0.4 eV off on average, and up to 0.9 and 1.2; the surface energy is untested."}, "notes": ["The band edges given are the crystal's own.", "The surface stress is rough: in our test on one face of a metal, it went from 0.8 to 1.9 N/m with the mesh and the thickness.", "The cut leaves half of one plane on each side, and a face that ends in a whole plane can have very different values.", "The cut breaks 8.1 Ba–Si (3.44 Å) and 6.1 Ba–O (2.70 to 2.74 Å) bonds per nm², besides 4.1 Ba–Si (4.13 Å) contacts, for the two new faces together.", "The slab's two sides differ, so its energy and stress are their means, and any pair of numbers is in the order of the terminations.", "The slab is bare and stoichiometric. A learned potential (PET-OMat) chose its cut and starting positions, from which r²SCAN+rVV10 relaxed it, with its middle held. A reconstruction may have been missed."], "caution": "Some of these results are doubtful; see the notes after them.", "structure": {"cell": {"a": 7.521, "b": 10.699, "c": 7.541}, "sites": [["Ba", "4e", 0, 0.25, 0.0781], ["Ba", "8g", 0.25, 0.5404, 0.25], ["Si", "4e", 0, 0.25, 0.5104], ["O", "4a", 0, 0, 0]], "relaxed_in": "r²SCAN+rVV10", "starting_structure": "a guess, made by putting other elements into another crystal's structure, and relaxing or resizing it with learned potentials", "slab": {"atoms": 40, "thickness_A": 24.7, "surface_cell": {"a": 7.52, "b": 7.55, "gamma": 60.1}}}, "values": {"mean_surface_energy_J_per_m2": 0.83, "ionisation_energy_eV": [2.62, 2.1], "electron_affinity_eV": [2.44, 1.93], "ionisation_energy_hse06_eV": [2.67, 2.05], "electron_affinity_hse06_eV": [2.33, 1.71], "work_function_eV": [2.69, 2.18], "mean_tensile_surface_stress_averaged_over_directions_N_per_m": 0.6, "outer_atoms_move_out_from_slab_middle_A": [{"Ba": -0.54}, {"Ba": -0.17}]}, "ground_state": {"method": "r²SCAN+rVV10", "program": "dft", "energy_above_hull_meV_per_atom": 0, "magnetic_order": "none"}, "notes_on_the_results": {"notes": ["The slab has no gap, because its faces have states of their own or charge passes between them. Moments or a larger reconstruction could open a gap and lower the energy.", "HSE06 was run on a mesh that is coarse for a slab with no gap, so its band edges are less sure.", "Another cut of this face gives 0.82 J/m², as the mean of its two sides.", "Another cut of this face, which the learned potential puts about as low or lower, wasn't calculated to the end or failed a check.", "The remaining notes are on the crystal's structure and ground state.", "In r²SCAN+rVV10, a gap as narrow as this crystal's is often half the real one, or less."]}, "run_times": {"this_property": ["The learned potential PET-OMat, first guess at the structure, which DFT may not use (10 atoms): 13 s on 4 vCPUs (AMD EPYC).", "The learned potential PET-OMat, screening and relaxations of candidate slabs, 3 runs (at most 128 atoms): from 84 s (1 face) to 3.5 min (12 faces) on 16 vCPUs, summing to 7.0 min.", "r²SCAN+rVV10 relaxation in a fixed cell, 12 runs (cell with vacuum): from 27 s (30 atoms, 9 k-points, 6 steps) to 2.3 min (80 atoms, 6 k-points, 7 steps) on 16 vCPUs, summing to 15 min.", "r²SCAN+rVV10 single point, 19 runs: from 10 s (30 atoms, 6 k-points, cell with vacuum) to 3.6 min (60 atoms, 40 k-points, cell with vacuum) on 16 vCPUs, summing to 17 min.", "r²SCAN+rVV10 single point, 2 runs (10 atoms): 23 s (96 k-points) and 24 s (108 k-points) on 4 vCPUs (Intel Xeon).", "r²SCAN+rVV10 single point with band energies, 2 runs (12 k-points, bands at 17 k-points, cell with vacuum): 1.7 min (50 atoms) and 5.3 min (80 atoms) on 16 vCPUs (Intel Xeon).", "r²SCAN+rVV10 single point with band energies, 2 runs (10 atoms, bands at 1 k-point): 11 s (48 k-points) and 12 s (4×4×4 k-mesh) on 4 vCPUs (Intel Xeon).", "HSE06 single point (10 atoms, 48 k-points): 18 s on 16 vCPUs (AMD EPYC).", "HSE06 single point with band energies, 2 runs (10 atoms, 48 k-points, bands at 4 k-points): 22 to 24 s each on 16 vCPUs (AMD EPYC).", "HSE06 single point, 3 runs (30 atoms, cell with vacuum): from 40 s (9 k-points) to 83 s (6 k-points) on 16 vCPUs, summing to 2.9 min.", "Together these used 13 vCPU-hours.", "These runs were for 5 cuts of its faces together."]}}